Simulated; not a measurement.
{"series": "The residual resistivity of Al (fcc) with In on sites of Al", "what_changes": "their number", "about": "These values are gathered from the members' own records, and the series may have further members that aren't given here. A pair of members is compared in the methods that have both. The methods disagree on it if two put it in opposite orders, each by more than any stated margin, and it's otherwise too close to tell if one is within that margin. Signs are counted likewise. A percentage is null where the mean size is within the margin. Agreement between methods doesn't show that they're right.", "quantities": [{"quantity": "the residual resistivity, in µΩ·cm", "methods_and_checks": ["The Kubo–Greenwood formula on plane-wave DFT in VASP, with our own extrapolation from an added scattering rate η to none, in three random supercells of about 200 sites, with their atoms at rest after relaxations by a learned potential and then PBEsol. The cells' scatter leaves a value unsure by several per cent or more, in all the methods alike, so close members' order is unsure. We didn't calculate whether a crystal would hold so much disorder. We compared about 680 of our results with about 3 defects for each 100 sites, in PBEsol, with the dilute limit by another method and program, which they needn't match exactly. In hosts with ample carriers, about 530 defects with no spin gave a median of 0.99 times that limit, with four fifths between 0.78 and 1.22 times, and all between 0.3 and 2.5. Another 70 weak scatterers, whose limit is under 5 µΩ·cm, gave 0.8 to 2.3 times, and 34 that were run with spin 0.2 to 1.9. In semimetals and other hosts with few carriers, 46 gave 0.1 to 3.3 times. That leaves out the cases that we call unresolved and ten whose guests lay in another place, and no larger amount was compared. The functionals share these errors, so their spread is no bound on them. This method narrowly passed its lab check on crystals. r²SCAN (or PBEsol, for three with moments) was off by a factor of 1.32 on average, where our limit for passing is 1.35, against the measured residual resistivities of 21 crystals with 2 to 26% of vacancies or solutes. It gave 0.6 to 1.3 times the measured value, but 3.5 times for one nitride whose perfect crystal is unstable. It put in the right order all ten pairs that differ only in amount, and whose measured values differ by over 20%. None had interstitials or exchanged atoms, and none was of NiAl, TiN, Ru, Mo, Rh or Ir."], "members": [{"member": "5.8 for each 100 of all its sites", "r²SCAN": 1.5, "PBEsol": 1.4, "LDA": 1.4}, {"member": "25.0 for each 100 of all its sites", "note": "A cell changed its shape by 5%, which a film's surroundings might not allow.", "r²SCAN": 5.7, "PBEsol": 5.3, "LDA": 5.4}], "agreement": {"margin": 2.0, "all methods": {"on_each_member's_sign": {"agree": 1, "disagree": 0, "too_close_to_tell": 1}, "on_each_pair's_order": {"agree": 1, "disagree": 0}}, "PBEsol against r²SCAN": {"on_each_member's_sign": {"agree": 1, "disagree": 0, "too_close_to_tell": 1}, "on_each_pair's_order": {"agree": 1, "disagree": 0}, "mean_difference": -0.25, "mean_absolute_difference_as_percent_of_the_mean_size": 6.9, "mean_absolute_difference_in_changes_between_members_as_percent_of_their_mean_size": 7.1}, "LDA against r²SCAN": {"on_each_member's_sign": {"agree": 1, "disagree": 0, "too_close_to_tell": 1}, "on_each_pair's_order": {"agree": 1, "disagree": 0}, "mean_difference": -0.2, "mean_absolute_difference_as_percent_of_the_mean_size": 5.6, "mean_absolute_difference_in_changes_between_members_as_percent_of_their_mean_size": 4.8}}}]}